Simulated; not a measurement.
{"formula": "Pt2In2O7", "space_group": "Fd-3m", "property": "effective masses", "method": {"name": "r²SCAN without spin–orbit coupling or phonons, as the bare bands' conductivity masses, averaged over each edge's carriers at 300 K", "program": "The DFT code and BoltzTraP2 26.3.1", "known_error": "We have no test on the edges of a gap that may lie between d levels, whose masses depend strongly on the functional."}, "notes": ["The distance to the next band is the least at one k-point, among the states within 0.1 eV of the edge.", "Spin–orbit coupling on its heavy atoms can change the masses markedly.", "The remaining notes are on the crystal's structure and ground state.", "In our tests on compounds of Rh, Ir, Pd, Pt or Au with oxygen or a halogen, the gap in r²SCAN was typically 30 to 50% narrower than HSE06's, which may itself be too wide.", "With spin–orbit coupling a gap in r²SCAN is usually too narrow, so it needn't be nearer the real one than the gap without."], "values": {"electron_mass_mₑ": 1.2, "electron_density_of_states_mass_mₑ": 1.1, "effective_density_of_conduction_states_at_300_K_per_cm3": 2.8e+19, "conduction_bottom_at": "Γ", "distance_to_the_next_conduction_band_eV": 0.0, "hole_mass_mₑ": 2.9, "hole_density_of_states_mass_mₑ": 5.4, "effective_density_of_valence_states_at_300_K_per_cm3": 3.2e+20, "valence_top_at": "Γ", "distance_to_the_next_valence_band_eV": 0.0}, "structure": {"origin_choice": 2, "cell": {"a": 9.993}, "sites": [["Pt", "16c", 0, 0, 0], ["In", "16d", 0.5, 0.5, 0.5], ["O", "8b", 0.375, 0.375, 0.375], ["O", "48f", 0.3426, 0.125, 0.125]], "relaxed_in": "r²SCAN", "starting_structure": "a calculated one from the Materials Project"}, "ground_state": {"method": "r²SCAN", "program": "dft", "energy_above_hull_meV_per_atom": 0, "magnetic_order": "none"}, "notes_on_the_results": {"notes": ["Three bands meet at the valence top."]}, "run_times": {"this_property": ["r²SCAN single point with band energies, 2 runs (22 atoms, 4×4×4 k-mesh): 14 s (bands at 16 k-points) and 14 s (bands at 20 k-points) on 4 vCPUs (AMD EPYC).", "r²SCAN single point with band energies, 4 runs (22 atoms, 4×4×4 k-mesh): from 11 s (bands at 92 k-points) to 24 s (bands at 320 k-points) on 16 vCPUs (AMD EPYC), summing to 73 s.", "BoltzTraP2, band interpolation and Boltzmann transport (22 atoms, 10 bands, 251 irreducible k-points): 14 s on 4 vCPUs (AMD EPYC).", "Together these used 22 vCPU-minutes."]}}